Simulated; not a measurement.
{"formula": "CrTi3Sb2(PO4)6", "space_group": "P1", "property": "band gap", "method": {"name": "HSE06, without phonons or spin–orbit coupling, but for the values that name the coupling", "program": "dft", "known_error": "In our tests on 44 magnetic insulators of 3d metals, HSE06 missed the measured gap, mostly an edge of absorption, by 0.7 eV on average, and was usually too wide."}, "notes": ["Whether the gap is direct is judged in the zone of the magnetic cell, which is twice as large as the crystal's primitive cell and folds its bands.", "HSE06 can hold up moments and open a false gap in a compound that is really a metal, as many with one d electron or a mixed valence are.", "That is with the moments along c, and is only an estimate, since a magnet's band edges may be other states in the two methods.", "The remaining notes are on the crystal's structure and ground state.", "r²SCAN+U can choose the wrong magnetic order, or give one to a crystal that really has none.", "With a U, an order of the d orbitals can distort a crystal far more than it really does."], "caution": "The crystal's structure or ground state is in some doubt; see the notes after the results.", "structure": {"cell": {"a": 8.379, "b": 8.383, "c": 9.039, "alpha": 63.2, "beta": 62.79, "gamma": 60.21}, "sites": [["Cr", "1a", 0, 0, 0], ["Ti", "1a", 0.1912, 0.2062, 0.4179], ["Ti", "1a", 0.4975, 0.5049, 0.5132], ["Ti", "1a", 0.7019, 0.7073, 0.8959], ["Sb", "1a", 0.3286, 0.3284, 0.9493], ["Sb", "1a", 0.8668, 0.8754, 0.3952], ["P", "1a", 0.0997, 0.8159, 0.709], ["P", "1a", 0.3074, 0.5975, 0.2182], ["P", "1a", 0.3862, 0.1041, 0.7103], ["P", "1a", 0.5944, 0.8824, 0.2165], ["P", "1a", 0.8136, 0.3856, 0.7096], ["P", "1a", 0.8678, 0.3132, 0.2243], ["O", "1a", 0.0044, 0.3743, 0.5588], ["O", "1a", 0.0205, 0.3061, 0.278], ["O", "1a", 0.0668, 0.8262, 0.8856], ["O", "1a", 0.086, 0.0118, 0.5693], ["O", "1a", 0.0993, 0.7604, 0.2056], ["O", "1a", 0.2231, 0.0631, 0.8715], ["O", "1a", 0.2966, 0.4082, 0.2471], ["O", "1a", 0.3077, 0.6721, 0.6517], ["O", "1a", 0.3213, 0.602, 0.3796], ["O", "1a", 0.3695, 0.1178, 0.5428], ["O", "1a", 0.3734, 0.3071, 0.6936], ["O", "1a", 0.3961, 0.0331, 0.2701], ["O", "1a", 0.4526, 0.6522, 0.0518], ["O", "1a", 0.583, 0.959, 0.7254], ["O", "1a", 0.621, 0.6897, 0.3591], ["O", "1a", 0.6423, 0.8651, 0.0416], ["O", "1a", 0.6695, 0.3851, 0.6484], ["O", "1a", 0.6778, 0.3261, 0.372], ["O", "1a", 0.7365, 0.5764, 0.7434], ["O", "1a", 0.7513, 0.9477, 0.203], ["O", "1a", 0.8387, 0.2174, 0.8722], ["O", "1a", 0.8508, 0.4588, 0.0531], ["O", "1a", 0.9405, 0.1048, 0.2046], ["O", "1a", 0.9556, 0.7504, 0.7184]], "relaxed_in": "r²SCAN+U (U = 1 eV on Cr and 1.4 eV on Ti)", "starting_structure": "a calculated one from the Alexandria database"}, "values": {"band_gap_eV": 1.28, "gap_type": "direct", "least_direct_gap_eV": 1.28, "band_gap_with_spin_orbit_eV": 1.22, "sizes_of_the_largest_moments_within_atomic_spheres_μB": {"Cr": 2.38, "Ti": 0.71, "Sb": 0.36}}, "ground_state": {"method": "r²SCAN+U", "program": "dft", "energy_above_hull_meV_per_atom": 89, "band_gap_eV": 0.58, "band_gap_with_spin_orbit_eV": 0.52, "magnetic_order": "ferrimagnetic", "kind_of_order_is_decided_in_this_method": false}, "notes_on_the_results": {"notes": ["Both edges belong to the majority spin.", "The gap with spin–orbit coupling is HSE06's, less the 0.06 eV that the coupling takes from the gap in r²SCAN+U on this structure.", "The remaining notes are on the crystal's structure and ground state.", "The crystal's relaxation began in space group R3 with 36 atoms in the primitive cell, and didn't keep that symmetry.", "Started from a learned potential's guess instead, DFT relaxes the crystal into another form, with space group P1 and 13.38 Å³ per atom, which is 17 meV per atom lower, and which the energy above the hull doesn't count."]}, "run_times": {"this_property": ["HSE06 single point with band energies (72 atoms, 4 k-points, bands at 6 k-points, spin-polarised): 6.0 min on 32 vCPUs (Intel Xeon)."]}}